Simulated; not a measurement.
{"formula": "Sr19In8N7", "space_group": "Fm-3m", "property": "shifts of the vibrations at Γ with pressure", "method": {"name": "harmonic modes at Γ, from force constants by displacements in r²SCAN+rVV10, in cells with 2% less and more volume, with the shape and atoms relaxed", "program": "The DFT code, with our own scripts for the modes and their slopes", "known_error": "In our only test on a metal, Sb, the slope was nearly twice the measured one, while in 14 insulators without moments, half of 62 measured slopes, all under 10 cm⁻¹ per GPa, were met within 0.4."}, "notes": ["A Grüneisen parameter is −d ln ν/d ln V, and a slope is that times the frequency over the bulk modulus, both at zero pressure and 0 K.", "A line whose frequency is imaginary or zero is given no shift.", "Under 50 cm⁻¹ neither a Grüneisen parameter nor a slope counts as a value, since a small error in the forces can change them much.", "In our tests, two codes' Grüneisen parameters differed by up to 0.15 for lines above 170 cm⁻¹, and mostly by up to 0.4 for those from 90 to 150, and none under 90 was compared. For a line near 90 cm⁻¹ that pressure softens fast, they were −5.9 and −4.4.", "In our tests on 20 non-magnetic metals in r²SCAN, 1.5 times the k-points along each axis changed the highest line's Grüneisen parameter by 3% or less in 18, and by 10 and 14% in the other two.", "A negative frequency is an imaginary one.", "The k-points can move a metal's low modes far: in our tests a denser mesh raised one by half in one metal, and made a large imaginary one real in another."], "caution": "Some of these results are doubtful; see the notes after them.", "structure": {"cell": {"a": 15.56}, "sites": [["Sr", "4a", 0, 0, 0], ["Sr", "24e", 0.3335, 0, 0], ["Sr", "48h", 0, 0.165, 0.165], ["In", "32f", 0.3213, 0.3213, 0.3213], ["N", "4b", 0.5, 0.5, 0.5], ["N", "24e", 0.174, 0, 0]], "relaxed_in": "r²SCAN+rVV10", "starting_structure": "a calculated one from the Materials Project"}, "values": {"highest_mode_slope_cm-1_per_GPa": 12.7, "highest_mode_gruneisen_parameter": 1.15, "least_gruneisen_parameter_of_modes_from_50_cm-1": 0.0, "modes": [{"frequency_cm-1": -24, "symmetry": "T1g", "allowed_in": "neither Raman nor infrared", "gruneisen_parameter": null, "slope_cm-1_per_GPa": null, "kinetic_energy_and_motion": "Sr 99%"}, {"frequency_cm-1": 48, "symmetry": "T1g", "allowed_in": "neither Raman nor infrared", "gruneisen_parameter": null, "slope_cm-1_per_GPa": null, "kinetic_energy_and_motion": "Sr 50%, In 49%"}, {"frequency_cm-1": 50, "symmetry": "T2g", "allowed_in": "Raman", "gruneisen_parameter": null, "slope_cm-1_per_GPa": null, "kinetic_energy_and_motion": "In 92%"}, {"frequency_cm-1": 50, "symmetry": "T2u", "allowed_in": "neither Raman nor infrared", "gruneisen_parameter": null, "slope_cm-1_per_GPa": null, "kinetic_energy_and_motion": "Sr 85%"}, {"frequency_cm-1": 52, "symmetry": "T1u", "allowed_in": "infrared", "gruneisen_parameter": 2.1, "slope_cm-1_per_GPa": 2.5, "kinetic_energy_and_motion": "Sr 59%, In 41%"}, {"frequency_cm-1": 63, "symmetry": "Eu", "allowed_in": "neither Raman nor infrared", "gruneisen_parameter": 0.6, "slope_cm-1_per_GPa": 0.9, "kinetic_energy_and_motion": "Sr 58%, In 42%"}, {"frequency_cm-1": 66, "symmetry": "T2u", "allowed_in": "neither Raman nor infrared", "gruneisen_parameter": 1.6, "slope_cm-1_per_GPa": 2.6, "kinetic_energy_and_motion": "In 79%, Sr 20%"}, {"frequency_cm-1": 76, "symmetry": "T1u", "allowed_in": "infrared", "gruneisen_parameter": 1.2, "slope_cm-1_per_GPa": 2.1, "kinetic_energy_and_motion": "Sr 66%, In 33%"}, {"frequency_cm-1": 77, "symmetry": "T1g", "allowed_in": "neither Raman nor infrared", "gruneisen_parameter": 1.6, "slope_cm-1_per_GPa": 2.9, "kinetic_energy_and_motion": "In 50%, Sr 49%"}, {"frequency_cm-1": 84, "symmetry": "Eg", "allowed_in": "Raman", "gruneisen_parameter": 1.6, "slope_cm-1_per_GPa": 3.3, "kinetic_energy_and_motion": "In 91%"}, {"frequency_cm-1": 89, "symmetry": "T2g", "allowed_in": "Raman", "gruneisen_parameter": 1.2, "slope_cm-1_per_GPa": 2.7, "kinetic_energy_and_motion": "In 86%"}, {"frequency_cm-1": 95, "symmetry": "T2g", "allowed_in": "Raman", "gruneisen_parameter": 0.4, "slope_cm-1_per_GPa": 0.9, "kinetic_energy_and_motion": "Sr 95%"}, {"frequency_cm-1": 96, "symmetry": "T2u", "allowed_in": "neither Raman nor infrared", "gruneisen_parameter": 0.7, "slope_cm-1_per_GPa": 1.7, "kinetic_energy_and_motion": "Sr 91%"}, {"frequency_cm-1": 96, "symmetry": "T1u", "allowed_in": "infrared", "gruneisen_parameter": 1.6, "slope_cm-1_per_GPa": 3.8, "kinetic_energy_and_motion": "In 87%"}, {"frequency_cm-1": 99, "symmetry": "Eu", "allowed_in": "neither Raman nor infrared", "gruneisen_parameter": 1.9, "slope_cm-1_per_GPa": 4.5, "kinetic_energy_and_motion": "In 58%, Sr 42%"}, {"frequency_cm-1": 106, "symmetry": "Eg", "allowed_in": "Raman", "gruneisen_parameter": 2.0, "slope_cm-1_per_GPa": 5.1, "kinetic_energy_and_motion": "Sr 90%"}, {"frequency_cm-1": 106, "symmetry": "A2g", "allowed_in": "neither Raman nor infrared", "gruneisen_parameter": 1.3, "slope_cm-1_per_GPa": 3.4, "kinetic_energy_and_motion": "Sr 100%"}, {"frequency_cm-1": 110, "symmetry": "T1u", "allowed_in": "infrared", "gruneisen_parameter": 1.2, "slope_cm-1_per_GPa": 3.1, "kinetic_energy_and_motion": "Sr 96%"}, {"frequency_cm-1": 111, "symmetry": "T2g", "allowed_in": "Raman", "gruneisen_parameter": 1.2, "slope_cm-1_per_GPa": 3.2, "kinetic_energy_and_motion": "Sr 81%, In 17%"}, {"frequency_cm-1": 122, "symmetry": "T2u", "allowed_in": "neither Raman nor infrared", "gruneisen_parameter": 1.1, "slope_cm-1_per_GPa": 3.2, "kinetic_energy_and_motion": "Sr 100%"}, {"frequency_cm-1": 122, "symmetry": "A2u", "allowed_in": "neither Raman nor infrared", "gruneisen_parameter": 1.2, "slope_cm-1_per_GPa": 3.6, "kinetic_energy_and_motion": "In 98%"}, {"frequency_cm-1": 129, "symmetry": "A1g", "allowed_in": "Raman", "gruneisen_parameter": 1.2, "slope_cm-1_per_GPa": 3.7, "kinetic_energy_and_motion": "In 99%"}, {"frequency_cm-1": 129, "symmetry": "T1g", "allowed_in": "neither Raman nor infrared", "gruneisen_parameter": 0.4, "slope_cm-1_per_GPa": 1.4, "kinetic_energy_and_motion": "Sr 98%"}, {"frequency_cm-1": 135, "symmetry": "T1u", "allowed_in": "infrared", "gruneisen_parameter": 1.1, "slope_cm-1_per_GPa": 3.5, "kinetic_energy_and_motion": "Sr 97%"}, {"frequency_cm-1": 137, "symmetry": "Eg", "allowed_in": "Raman", "gruneisen_parameter": 1.3, "slope_cm-1_per_GPa": 4.2, "kinetic_energy_and_motion": "Sr 99%"}, {"frequency_cm-1": 144, "symmetry": "T2g", "allowed_in": "Raman", "gruneisen_parameter": 0.8, "slope_cm-1_per_GPa": 2.7, "kinetic_energy_and_motion": "Sr 99%"}, {"frequency_cm-1": 147, "symmetry": "A2u", "allowed_in": "neither Raman nor infrared", "gruneisen_parameter": 0.6, "slope_cm-1_per_GPa": 2.0, "kinetic_energy_and_motion": "Sr 98%"}, {"frequency_cm-1": 165, "symmetry": "T1u", "allowed_in": "infrared", "gruneisen_parameter": 0.8, "slope_cm-1_per_GPa": 3.2, "kinetic_energy_and_motion": "Sr 98%"}, {"frequency_cm-1": 167, "symmetry": "A1g", "allowed_in": "Raman", "gruneisen_parameter": 1.1, "slope_cm-1_per_GPa": 4.5, "kinetic_energy_and_motion": "Sr 97%"}, {"frequency_cm-1": 176, "symmetry": "Eg", "allowed_in": "Raman", "gruneisen_parameter": 1.2, "slope_cm-1_per_GPa": 5.1, "kinetic_energy_and_motion": "Sr 100%"}, {"frequency_cm-1": 181, "symmetry": "T1u", "allowed_in": "infrared", "gruneisen_parameter": 1.08, "slope_cm-1_per_GPa": 4.7, "kinetic_energy_and_motion": "Sr 97%"}, {"frequency_cm-1": 198, "symmetry": "A1g", "allowed_in": "Raman", "gruneisen_parameter": 1.27, "slope_cm-1_per_GPa": 6.1, "kinetic_energy_and_motion": "Sr 98%"}, {"frequency_cm-1": 250, "symmetry": "T1g", "allowed_in": "neither Raman nor infrared", "gruneisen_parameter": 1.14, "slope_cm-1_per_GPa": 6.9, "kinetic_energy_and_motion": "N 96%; stretches Sr–N"}, {"frequency_cm-1": 283, "symmetry": "T1u", "allowed_in": "infrared", "gruneisen_parameter": 1.69, "slope_cm-1_per_GPa": 11.5, "kinetic_energy_and_motion": "N 94%; stretches Sr–N"}, {"frequency_cm-1": 299, "symmetry": "T2u", "allowed_in": "neither Raman nor infrared", "gruneisen_parameter": 0.93, "slope_cm-1_per_GPa": 6.7, "kinetic_energy_and_motion": "N 96%; stretches Sr–N"}, {"frequency_cm-1": 345, "symmetry": "T1u", "allowed_in": "infrared", "gruneisen_parameter": 1.03, "slope_cm-1_per_GPa": 8.5, "kinetic_energy_and_motion": "N 95%; stretches Sr–N"}, {"frequency_cm-1": 361, "symmetry": "T2g", "allowed_in": "Raman", "gruneisen_parameter": 0.88, "slope_cm-1_per_GPa": 7.7, "kinetic_energy_and_motion": "N 97%; stretches Sr–N"}, {"frequency_cm-1": 367, "symmetry": "Eg", "allowed_in": "Raman", "gruneisen_parameter": 1.51, "slope_cm-1_per_GPa": 13.3, "kinetic_energy_and_motion": "N 98%; stretches Sr–N"}, {"frequency_cm-1": 397, "symmetry": "T1u", "allowed_in": "infrared", "gruneisen_parameter": 1.34, "slope_cm-1_per_GPa": 12.8, "kinetic_energy_and_motion": "N 99%; stretches Sr–N"}, {"frequency_cm-1": 461, "symmetry": "A1g", "allowed_in": "Raman", "gruneisen_parameter": 1.15, "slope_cm-1_per_GPa": 12.7, "kinetic_energy_and_motion": "N 96%; stretches Sr–N"}], "bulk_modulus_GPa": 42}, "ground_state": {"method": "r²SCAN+rVV10", "program": "dft", "energy_above_hull_meV_per_atom": 0, "magnetic_order": "none"}, "notes_on_the_results": {"notes": ["If it's really a metal, free electrons largely hide the infrared lines.", "The lowest frequency is too near zero to tell whether the crystal would distort, since for such a vibration a real one under 39 cm⁻¹ can't be told from an imaginary one.", "Its harmonic spectrum, by frozen waves, leaves it unsettled whether any mode is imaginary. The lowest came out at 24i cm⁻¹ at X."]}, "run_times": {"this_property": ["r²SCAN+rVV10 relaxation in a fixed cell, 3 runs (34 atoms, 5×5×5 k-mesh): from 32 s (3 steps) to 37 s (4 steps) on 16 vCPUs (AMD EPYC), summing to 1.7 min.", "r²SCAN+rVV10 finite-difference Γ-point phonons with their ground state, 3 runs (34 atoms, 5×5×5 k-mesh): 30 to 34 min each on 16 vCPUs (AMD EPYC), summing to 95 min.", "Together these used 26 vCPU-hours."]}}